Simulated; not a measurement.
{"formula": "TlCuZrTe2Se", "space_group": "Cmcm", "property": "effective masses", "method": {"name": "r²SCAN+rVV10 without spin–orbit coupling or phonons, as the bare bands' conductivity masses, averaged over each edge's carriers at 300 K", "program": "The DFT code and BoltzTraP2 26.3.1", "known_error": "Our tests don't cover masses that fail their checks, or that are from a gap under 0.1 eV."}, "notes": ["Carrier masses, by BoltzTraP2 on the DFT code's bands in r²SCAN+rVV10 without spin–orbit coupling, whose gap is 0.07 eV. They are averaged over the carriers in all of a band edge's valleys at 300 K, with one relaxation time. The figures in these notes are only a guide, and aren't given as values.", "The remaining notes are on the crystal's structure and ground state.", "r²SCAN+rVV10 puts Cu's and Ag's filled d levels too high, so such a compound's gap is typically 0.6 to 1.1 eV too narrow, and can close."], "caution": "Some of these results are doubtful; see the notes after them.", "values": {"electron_mass_mₑ": null, "hole_mass_mₑ": null}, "structure": {"cell": {"a": 4.006, "b": 15.09, "c": 10.346}, "sites": [["Tl", "4c", 0, 0.2652, 0.25], ["Cu", "4c", 0, 0.532, 0.25], ["Zr", "4a", 0, 0, 0], ["Te", "8f", 0, 0.3643, 0.552], ["Se", "4c", 0, 0.9397, 0.25]], "relaxed_in": "r²SCAN+rVV10", "starting_structure": "a calculated one from the Open Quantum Materials Database"}, "ground_state": {"method": "r²SCAN+rVV10", "program": "dft", "energy_above_hull_meV_per_atom": 0, "magnetic_order": "none"}, "notes_on_the_results": {"notes": ["Electrons, whose edge lies at Γ: 0.12 mₑ along a, 0.73 along b and 0.83 along c, with a harmonic mean of 0.28. Their density-of-states mass, with all bands and valleys, is 0.36 mₑ. At the edge's own wavevector, the next band lies 0.27 eV higher. Among the states within 0.1 eV of the edge, that vertical distance falls to about 0.15 eV.", "Holes, whose edge lies at Γ: 0.091 mₑ along a, 1.08 along c and 4.12 along b, with a harmonic mean of 0.25. Their density-of-states mass, with all bands and valleys, is 0.65 mₑ. At the edge's own wavevector, the next band lies 0.38 eV lower. Among the states within 0.1 eV of the edge, that vertical distance falls to about 0.20 eV.", "With a gap under 0.1 eV the masses are unsure, since a slight error in the levels could close it, or change a light mass greatly."]}, "run_times": {"this_property": ["r²SCAN+rVV10 single point with band energies, 6 runs (12 atoms, 144 k-points): from 15 s (bands at 42 k-points) to 49 s (bands at 320 k-points) on 16 vCPUs (Intel Xeon), summing to 2.6 min.", "BoltzTraP2, band interpolation and Boltzmann transport (12 atoms, 5 bands, 540 irreducible k-points): 10 s on 4 vCPUs (Intel Xeon).", "Together these used 42 vCPU-minutes."]}}